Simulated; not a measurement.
{"formula": "Cs", "space_group": "Fm-3m", "property": "sound speeds, the Debye temperature, and rough estimates of the thermal conductivity", "method": {"name": "Christoffel's equation for sound, starting from the crystal as relaxed in PBE", "program": "dft", "in_general": "The elastic constants, from strained cells in the ground state's own method, give the speeds and the Debye temperature. Cahill's model gives the conductivity of a glass, and Slack's formula a rough one for the crystal, with no scattering calculated and the anharmonicity guessed from Poisson's ratio. In our test on 51 measured crystals, with r²SCAN's elastic constants, Slack's was typically off by a factor of 2.6, either way. The ground state's own program gives the stresses. Our own scripts fit the elastic constants to them, and apply the published formulas."}, "caution": "Some of these results are doubtful; see the notes after them.", "values": {"longitudinal_sound_speed_of_a_polycrystal_in_km/s": null, "shear_sound_speed_of_a_polycrystal_in_km/s": null, "Debye_mean_of_the_sound_speeds_in_km/s": null, "highest_sound_speed_in_any_direction_in_km/s": null, "lowest_sound_speed_in_any_direction_in_km/s": null, "acoustic_impedance_of_a_polycrystal_in_MRayl": null, "Debye_temperature_from_the_elastic_constants_in_K": null, "least_lattice_thermal_conductivity_at_300_K_by_Cahill's_model_in_W/(m_K)": null, "lattice_thermal_conductivity_at_300_K_by_Slack's_formula_in_W/(m_K)": null}, "structure": {"cell": {"a": 7.775}, "sites": [["Cs", "4a", 0, 0, 0]], "relaxed_in": "PBE", "starting_structure": "a calculated one from the Materials Project"}, "notes_on_the_results": {"notes": ["Sound, from the elastic constants by the DFT code's PBE: there are no speeds to give.", "Elastic constants in GPa (atoms relaxed under strains of about 2%): C₁₁ = 2.3, C₁₂ = 1.8, C₄₄ = 1.3.", "Hill's mean would give a bulk modulus of 1.9 GPa and a shear modulus of 0.7 GPa. Those may be far off, and don't count as results, since a strain in the proportions ε₁ = ε₂ = −0.5, ε₃ = 1 costs too little to tell whether the crystal is mechanically stable."]}, "run_times": {"this_calculation": ["PBE relaxation in a fixed cell for the elastic constants, 2 runs (1 atom, 15×15×15 k-mesh, 1 step): 7 s each on 4 vCPUs (AMD EPYC)."]}}